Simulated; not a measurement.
{"formula": "TlGa2Cl8", "space_group": "C2/m", "property": "electric field gradients and quadrupole couplings", "method": {"name": "r²SCAN+rVV10", "program": "dft", "known_error": "In our tests on 74 crystals, none a known magnet or with a U, 83 quadrupole couplings lay typically 10% from the measured ones, but small ones can be far off, and in four salts with nearly degenerate d orbitals Fe's Mössbauer splittings were mostly 1.6 to 3 times too large."}, "notes": ["The gradients are for atoms at rest. Vzz is the tensor's principal value of largest size. A coupling is the size of eQVzz/h, for the isotope's tabulated quadrupole moment Q (Stone, IAEA, INDC(NDS)-0833, 2021). A site's number counts its element's sites in the structure's order.", "Spin–orbit coupling is left out, which can move the gradients at and beside Tl. In our tests it moved some heavy elements' by next to nothing, and Bi's in Bi₂Se₃ by over half.", "We haven't compared a gradient at Tl with measurement, so the known error doesn't cover it.", "The gradients are those of the magnetic state, whose order, uneven filling of the orbitals or slight distortion can give a site a gradient or an asymmetry that the structure's symmetry forbids. Where it makes a site's atoms differ, the largest is given. An NQR line leaves out the hyperfine field of that order, which would split it.", "The remaining notes are on the crystal's structure and ground state.", "r²SCAN+rVV10 can choose the wrong magnetic order, or give one to a crystal that really has none."], "caution": "Some of these results are doubtful; see the notes after them.", "values": {"sites": {"Tl": {"Vzz_1e21_V_per_m2": 9.29, "asymmetry": 0.57}, "Ga": {"Vzz_1e21_V_per_m2": -4.84, "asymmetry": 0.04, "isotope": "69Ga", "quadrupole_coupling_size_MHz": 20.0, "highest_NQR_line_MHz": 10.0}, "Cl1": {"Vzz_1e21_V_per_m2": 16.4, "asymmetry": 0.49, "Vzz_axis": "at 12° to its shortest bond (to Ga)", "isotope": "35Cl", "quadrupole_coupling_size_MHz": 32.4, "highest_NQR_line_MHz": 16.9}, "Cl2": {"Vzz_1e21_V_per_m2": 20.4, "asymmetry": 0.04, "Vzz_axis": "towards a neighbouring Ga", "isotope": "35Cl", "quadrupole_coupling_size_MHz": 40.2, "highest_NQR_line_MHz": 20.1}, "Cl3": {"Vzz_1e21_V_per_m2": 14.3, "asymmetry": 0.86, "Vzz_axis": "towards a neighbouring Ga", "isotope": "35Cl", "quadrupole_coupling_size_MHz": 28.2, "highest_NQR_line_MHz": 15.7}}}, "structure": {"cell": {"a": 12.838, "b": 7.533, "c": 6.466, "beta": 100.88}, "sites": [["Tl", "2a", 0, 0, 0], ["Ga", "4i", 0.1971, 0, 0.6601], ["Cl", "4i", 0.1844, 0, 0.3135], ["Cl", "4i", 0.3638, 0, 0.784], ["Cl", "8j", 0.1087, 0.2281, 0.7534]], "relaxed_in": "r²SCAN+rVV10", "starting_structure": "a calculated one from the Alexandria database"}, "ground_state": {"method": "r²SCAN+rVV10", "program": "dft", "energy_above_hull_meV_per_atom": 53, "magnetic_order": "antiferromagnetic"}, "notes_on_the_results": {"notes": ["By Löwdin's projections, Cl1's p orbital along the axis of Vzz holds 1.59 electrons, and the two across it 1.87 each on average; Cl2's p orbital along the axis of Vzz holds 1.59 electrons, and the two across it 1.91 each on average; Cl3's p orbital along the axis of Vzz holds 1.62 electrons, and the two across it 1.85 each on average. These counts move charge from anions to cations, so they compare only between sites with like neighbours, and to about 0.03 electron. In our tests such counts followed large changes of a gradient, but not always those of about 10%.", "Where the asymmetry is near 1, Vzz's sign and axis say little.", "The remaining notes are on the crystal's structure and ground state.", "The crystal's relaxation moved far from the starting structure.", "In r²SCAN+rVV10, a gap as narrow as this crystal's is often half the real one, or less.", "By the formula's charges, its Tl has a partly filled s shell, so in the real crystal those ions may split into two valences, and have no moments. In our tests the lowest forms of BaBiO₃, SrBiO₃ and BiO₂ had two Bi sites and no moments."]}, "run_times": {"this_property": ["r²SCAN+rVV10 single point with electric field gradients (22 atoms, 180 k-points, spin-polarised): 2.3 min on 16 vCPUs (Intel Xeon).", "r²SCAN+rVV10 single point (22 atoms, 180 k-points, spin-polarised): 2.8 min on 16 vCPUs (Intel Xeon).", "Together these used 82 vCPU-minutes."]}}